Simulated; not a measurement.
{"formula": "K2LiMoCl6", "space_group": "R-3m", "property": "electric field gradients and quadrupole couplings", "method": {"name": "r²SCAN+U+rVV10 (U = 2.7 eV on Mo)", "program": "dft", "known_error": "In our tests on 74 crystals, none a known magnet or with a U, 83 quadrupole couplings lay typically 10% from the measured ones, but small ones can be far off, and in four salts with nearly degenerate d orbitals Fe's Mössbauer splittings were mostly 1.6 to 3 times too large."}, "notes": ["The gradients are for atoms at rest. Vzz is the tensor's principal value of largest size. A coupling is the size of eQVzz/h, for the isotope's tabulated quadrupole moment Q (Stone, IAEA, INDC(NDS)-0833, 2021). A site's number counts its element's sites in the structure's order.", "The gradients are those of the magnetic state, whose order, uneven filling of the orbitals or slight distortion can give a site a gradient or an asymmetry that the structure's symmetry forbids. Where it makes a site's atoms differ, the largest is given. An NQR line leaves out the hyperfine field of that order, which would split it.", "The remaining notes are on the crystal's structure and ground state.", "r²SCAN+U+rVV10 can choose the wrong magnetic order, or give one to a crystal that really has none."], "caution": "The crystal's structure or ground state is in some doubt; see the notes after the results.", "structure": {"cell": {"a": 6.952, "c": 35.108}, "sites": [["K", "6c", 0, 0, 0.1264], ["K", "6c", 0, 0, 0.293], ["Li", "6c", 0, 0, 0.4136], ["Mo", "3a", 0, 0, 0], ["Mo", "3b", 0, 0, 0.5], ["Cl", "18h", 0.1652, 0.8348, 0.4587], ["Cl", "18h", 0.1652, 0.8348, 0.0407]], "relaxed_in": "r²SCAN+U+rVV10 (U = 2.7 eV on Mo)", "starting_structure": "a calculated one from the Alexandria database"}, "values": {"sites": {"K1": {"Vzz_1e21_V_per_m2": 0.28, "asymmetry": 0.0, "isotope": "39K", "quadrupole_coupling_size_MHz": 0.403, "highest_NQR_line_MHz": 0.201}, "K2": {"Vzz_1e21_V_per_m2": 0.34, "asymmetry": 0.0, "isotope": "39K", "quadrupole_coupling_size_MHz": 0.493, "highest_NQR_line_MHz": 0.246}, "Li": {"Vzz_1e21_V_per_m2": 0.026, "asymmetry": 0.0, "isotope": "7Li", "quadrupole_coupling_size_MHz": 0.026, "highest_NQR_line_MHz": 0.013}, "Mo1": {"Vzz_1e21_V_per_m2": -0.182, "asymmetry": 0.14, "isotope": "95Mo", "quadrupole_coupling_size_MHz": 0.097, "highest_NQR_line_MHz": 0.029}, "Mo2": {"Vzz_1e21_V_per_m2": -0.25, "asymmetry": 0.06, "isotope": "95Mo", "quadrupole_coupling_size_MHz": 0.132, "highest_NQR_line_MHz": 0.04}, "Cl1": {"Vzz_1e21_V_per_m2": 9.62, "asymmetry": 0.22, "Vzz_axis": "towards a neighbouring Mo", "isotope": "35Cl", "quadrupole_coupling_size_MHz": 19.0, "highest_NQR_line_MHz": 9.58}, "Cl2": {"Vzz_1e21_V_per_m2": 10.7, "asymmetry": 0.04, "Vzz_axis": "along its bonds to Li and Mo", "isotope": "35Cl", "quadrupole_coupling_size_MHz": 21.2, "highest_NQR_line_MHz": 10.6}}}, "ground_state": {"method": "r²SCAN+U+rVV10", "program": "dft", "energy_above_hull_meV_per_atom": 14, "magnetic_order": "antiferromagnetic"}, "notes_on_the_results": {"notes": ["By Löwdin's projections, Cl1's p orbital along the axis of Vzz holds 1.74 electrons, and the two across it 1.93 each on average; Cl2's p orbital along the axis of Vzz holds 1.74 electrons, and the two across it 1.94 each on average. These counts move charge from anions to cations, so they compare only between sites with like neighbours, and to about 0.03 electron. In our tests an imbalance of under 0.2 electron followed the gradient poorly.", "The remaining notes are on the crystal's structure and ground state.", "The gap in r²SCAN+U+rVV10 may be too narrow, but a U on Mo or W can also open a gap in a crystal that is really a metal."]}, "run_times": {"this_property": ["r²SCAN+U+rVV10 single point with electric field gradients (40 atoms, 64 k-points, spin-polarised): 1.8 min on 16 vCPUs (Intel Xeon).", "r²SCAN+U+rVV10 single point (40 atoms, 64 k-points, spin-polarised): 1.9 min on 16 vCPUs (Intel Xeon).", "Together these used 60 vCPU-minutes."]}}